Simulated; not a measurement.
{"formula": "Cs3AgPd2F9", "space_group": "P-3m1", "property": "relaxed structure and formation energy", "method": {"name": "r²SCAN", "program": "dft", "known_error": "On oxides and halides in our tests, it missed measured formation enthalpies by 0.07 eV per atom and volumes by 1% on average. Its competing phases and elements may have used any of our builds. Put on one zero, their energies agreed within 0.13 meV per atom in nine of ten, but about one magnetic run in fifty ended in another state."}, "notes": ["A learned potential took the relaxation's first steps, and DFT finished it. No distortion of lower symmetry was looked for, except any that an order of spins or orbitals brings, so the crystal may be unstable against one.", "The hull is built from a list of measured and predicted phases of these elements, in the same method. Most of those were relaxed by a learned potential and then loosely by DFT, which in a few left the potential's cell as it was.", "In our tests the cohesive energies of 22 transition metals missed by 0.4 eV per atom on average, and a compound carries its elements' errors in proportion.", "The states at the Fermi level are averaged over about 0.1 eV.", "A label such as Cs1 counts that element's sites, in the structure's order.", "The formation energy is relative to bcc Cs, fcc Ag, fcc Pd (ferromagnetic in r²SCAN, unlike the real metal; the moments lower that metal by about 10 meV per Pd atom) and F₂ molecules.", "Our list of phases has no other structure of this formula, so none was compared.", "A non-collinear magnetic order, of which none was calculated, may be lower.", "Without a U, r²SCAN can turn an insulating oxide or halide with moments into a metal.", "r²SCAN can give a metal moments that are too large, or that the real one lacks, and can choose the wrong order."], "structure": {"cell": {"a": 6.209, "c": 7.614}, "sites": [["Cs", "1a", 0, 0, 0], ["Cs", "2d", "1/3", "2/3", 0.3375], ["Ag", "1b", 0, 0, 0.5], ["Pd", "2d", "1/3", "2/3", 0.8388], ["F", "3e", 0.5, 0, 0], ["F", "6i", 0.1732, 0.8268, 0.6769]], "relaxed_in": "r²SCAN", "before_relaxation": {"source": "a calculated one from the Alexandria database", "space_group": "P-3m1", "cell": {"a": 6.298, "c": 7.73}, "sites": [["Cs", "1a", 0, 0, 0], ["Cs", "2d", "1/3", "2/3", 0.3408], ["Ag", "1b", 0, 0, 0.5], ["Pd", "2d", "1/3", "2/3", 0.8434], ["F", "3e", 0.5, 0, 0], ["F", "6i", 0.1744, 0.8256, 0.6819]]}}, "values": {"formation_energy_eV_per_atom": -2.128, "energy_above_hull_meV_per_atom": 15, "cohesive_energy_eV_per_atom": 3.53, "band_gap_eV": 0.0, "states_at_fermi_level_per_eV_per_atom": 0.22, "unenhanced_sommerfeld_coefficient_mJ_per_K2_per_mol_of_atoms": 0.52, "density_g_per_cm3": 5.82, "volume_Å3_per_atom": 16.95, "magnetic_order": "antiferromagnetic", "kind_of_order_is_decided_in_this_method": true, "net_moment_μB_per_formula_unit": 0.0, "dimensions_of_bonding": 3, "is_polar": false, "nearest_neighbours_Å": {"Pd–F": 2.12, "Ag–F": 2.3, "Cs–F": 3.09}, "neighbours": {"Cs1": "12 F (6 at 3.09 and 6 at 3.10 Å) [CsF₁₂ cuboctahedron]", "Cs2": "12 F (9 at 3.11 and 3 at 3.13 Å) [CsF₁₂ cuboctahedron]", "Ag": "6 F at 2.30 Å [AgF₆ octahedron]", "Pd": "6 F (3 at 2.12 and 3 at 2.17 Å) [PdF₆ octahedron]", "F1": "2 Pd at 2.17 Å (180° apart) and 4 Cs (2 at 3.10 and 2 at 3.13 Å)", "F2": "1 Pd at 2.12 Å, 1 Ag at 2.30 Å (Pd–F–Ag 180°) and 4 Cs (1 at 3.09 and 3 at 3.11 Å)"}, "shortest_distances_of_other_pairs_Å": {"Cs–Pd": 3.79, "Cs–Ag": 3.79}, "lowest_mixture_of_other_formulas": [{"formula": "Cs2AgPdF6", "space_group": "Fm-3m", "share_of_atoms": 0.667, "formation_energy_eV_per_atom": -2.144, "structure_is_from": "Alexandria"}, {"formula": "CsPdF3", "space_group": "Pm-3m", "share_of_atoms": 0.333, "formation_energy_eV_per_atom": -2.141, "structure_is_from": "the Materials Project"}], "energy_above_that_mixture_meV_per_atom": 15}, "notes_on_the_results": {"notes": ["Through its 6 F, Ag shares corners with 6 Pd. Through its 6 F, Pd shares corners with 3 Ag and 3 Pd (Pd–F–Pd 180°). That count leaves out Cs.", "The Pd ions lie on a symmetry axis and, by a rough count from the net moment, may have their d level partly filled, and only parallel spins, which gained nothing by it, were started from a Jahn–Teller distortion that alternates from ion to ion. So r²SCAN could have missed a gap that needs such a distortion, or an order of the orbitals or charges.", "Its Fermi level lies about 0.2 eV below a gap of about 1.0 eV, with 2 holes between them for every 30 atoms."]}, "run_times": {"relaxation_and_ground_state": ["The learned potential PET-MAD, first guess at the structure, which DFT may not use (15 atoms): 11 s on 4 vCPUs (Intel Xeon).", "r²SCAN single point, 6 runs (15 atoms): from 12 s (36 k-points, spin-polarised) to 42 s (135 k-points, spin-polarised, light settings) on 4 vCPUs (Intel Xeon), summing to 2.5 min.", "r²SCAN single point, 12 runs (spin-polarised): from 9 s (30 atoms, 50 k-points, light settings) to 34 s (30 atoms, 72 k-points, light settings) on 16 vCPUs, summing to 4.3 min.", "r²SCAN relaxation, 4 runs (spin-polarised): from 19 s (15 atoms, 144 k-points, 5 steps) to 83 s (30 atoms, 192 k-points, 2 steps) on 16 vCPUs (Intel Xeon), summing to 3.7 min.", "r²SCAN single point with band energies (30 atoms, 243 k-points, bands at 77 k-points, spin-polarised): 1.9 min on 16 vCPUs (Intel Xeon).", "Together these used 2.8 vCPU-hours."]}}